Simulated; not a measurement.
{"formula": "FeCl3", "space_group": "P312", "property": "infrared spectrum", "method": {"name": "r²SCAN+U+rVV10 (U = 2.5 eV on Fe), from the harmonic vibrations at Γ and the Born charges, with those charges from Berry phases, and with the electronic permittivity in HSE06", "program": "dft", "known_error": "In our tests of r²SCAN on 200 measured infrared and Raman lines of 41 crystals, half of the frequencies were within 1.6% and nine in ten within 7%, soft ones worst, but no intensity was compared with a measurement; none of those tests was on a magnet."}, "notes": ["In our tests HSE06's electronic permittivity was 5% below the measured one in MnO, and 7 to 25% below PBEsol+U's in four oxides.", "By symmetry, the optical modes are 11A1, seen in Raman spectra alone; 12A2, seen in infrared spectra alone; and 23E, seen in both Raman and infrared spectra.", "Only a few kinds of bond are examined in naming a mode's motion, so it may also stretch others.", "The lines are at their harmonic, transverse frequencies. Stability away from Γ wasn't calculated. Intensities are areas, averaged over directions and for a mole of the formula as it's written. A relative one has the largest as 100, and is null where symmetry forbids the line. Brackets give the direction of the field that is absorbed. Only the main shares of the kinetic energy are given.", "The remaining notes are on the crystal's structure and ground state.", "In our tests on five chlorides and bromides, the gap in r²SCAN with a U was up to 1.5 eV too narrow.", "r²SCAN+U+rVV10 can choose the wrong magnetic order, or give one to a crystal that really has none."], "caution": "Some of these results are doubtful; see the notes after them.", "structure": {"cell": {"a": 6.067, "c": 17.413}, "sites": [["Fe", "1a", 0, 0, 0], ["Fe", "1c", "1/3", "2/3", 0], ["Fe", "2g", 0, 0, 0.3324], ["Fe", "2i", "2/3", "1/3", 0.3326], ["Cl", "6l", 0.0219, 0.3336, 0.0785], ["Cl", "6l", 0.3331, 0.0199, 0.4107], ["Cl", "6l", 0.3337, 0.0225, 0.7462]], "relaxed_in": "r²SCAN+U+rVV10 (U = 2.5 eV on Fe)", "starting_structure": "a calculated one from the Open Quantum Materials Database"}, "values": {"infrared_active_lines": 35, "strongest_line_cm-1": 245, "its_intensity_km_per_mol": 333, "total_intensity_km_per_mol": 971, "highest_polar_longitudinal_frequency_cm-1": 346, "lines": [{"frequency_cm-1": 20, "symmetry": "E (⊥ c)", "relative_intensity": 0, "raman_active": true, "kinetic_energy": "Cl 64%, Fe 36%"}, {"frequency_cm-1": 23, "symmetry": "E (⊥ c)", "relative_intensity": 0, "raman_active": true, "kinetic_energy": "Cl 64%, Fe 36%"}, {"frequency_cm-1": 49, "symmetry": "A1", "relative_intensity": null, "raman_active": true, "kinetic_energy": "Cl 62%, Fe 38%"}, {"frequency_cm-1": 50, "symmetry": "A2 (∥ c)", "relative_intensity": 0, "raman_active": false, "kinetic_energy": "Cl 63%, Fe 37%"}, {"frequency_cm-1": 99, "symmetry": "E (⊥ c)", "relative_intensity": 0, "raman_active": true, "kinetic_energy": "Cl 99%"}, {"frequency_cm-1": 102, "symmetry": "E (⊥ c)", "relative_intensity": 0, "raman_active": true, "kinetic_energy": "Cl 100%"}, {"frequency_cm-1": 105, "symmetry": "A2 (∥ c)", "relative_intensity": 0, "raman_active": false, "kinetic_energy": "Fe 84%, Cl 16%"}, {"frequency_cm-1": 106, "symmetry": "A2 (∥ c)", "relative_intensity": 0, "raman_active": false, "kinetic_energy": "Fe 84%, Cl 16%"}, {"frequency_cm-1": 106, "symmetry": "A1", "relative_intensity": null, "raman_active": true, "kinetic_energy": "Fe 85%"}, {"frequency_cm-1": 107, "symmetry": "E (⊥ c)", "relative_intensity": 0, "raman_active": true, "kinetic_energy": "Cl 99%"}, {"frequency_cm-1": 114, "symmetry": "A2 (∥ c)", "relative_intensity": 0, "raman_active": false, "kinetic_energy": "Cl 94%"}, {"frequency_cm-1": 116, "symmetry": "A2 (∥ c)", "relative_intensity": 0, "raman_active": false, "kinetic_energy": "Cl 94%"}, {"frequency_cm-1": 117, "symmetry": "A1", "relative_intensity": null, "raman_active": true, "kinetic_energy": "Cl 96%"}, {"frequency_cm-1": 140, "symmetry": "E (⊥ c)", "relative_intensity": 21, "raman_active": true, "kinetic_energy": "Cl 75%, Fe 25%"}, {"frequency_cm-1": 143, "symmetry": "E (⊥ c)", "relative_intensity": 43, "raman_active": true, "kinetic_energy": "Cl 73%, Fe 27%"}, {"frequency_cm-1": 144, "symmetry": "A2 (∥ c)", "relative_intensity": 0, "raman_active": false, "kinetic_energy": "Cl 100%"}, {"frequency_cm-1": 144, "symmetry": "A1", "relative_intensity": null, "raman_active": true, "kinetic_energy": "Cl 100%"}, {"frequency_cm-1": 146, "symmetry": "E (⊥ c)", "relative_intensity": 0, "raman_active": true, "kinetic_energy": "Cl 74%, Fe 26%"}, {"frequency_cm-1": 149, "symmetry": "A1", "relative_intensity": null, "raman_active": true, "kinetic_energy": "Cl 100%"}, {"frequency_cm-1": 172, "symmetry": "E (⊥ c)", "relative_intensity": 0, "raman_active": true, "kinetic_energy": "Fe 62%, Cl 38%"}, {"frequency_cm-1": 172, "symmetry": "E (⊥ c)", "relative_intensity": 0, "raman_active": true, "kinetic_energy": "Fe 62%, Cl 38%"}, {"frequency_cm-1": 172, "symmetry": "E (⊥ c)", "relative_intensity": 0, "raman_active": true, "kinetic_energy": "Fe 62%, Cl 38%"}, {"frequency_cm-1": 192, "symmetry": "E (⊥ c)", "relative_intensity": 0, "raman_active": true, "kinetic_energy": "Cl 97%"}, {"frequency_cm-1": 192, "symmetry": "E (⊥ c)", "relative_intensity": 0, "raman_active": true, "kinetic_energy": "Cl 98%"}, {"frequency_cm-1": 193, "symmetry": "E (⊥ c)", "relative_intensity": 0, "raman_active": true, "kinetic_energy": "Cl 98%"}, {"frequency_cm-1": 215, "symmetry": "E (⊥ c)", "relative_intensity": 0, "raman_active": true, "kinetic_energy": "Cl 97%", "motion": "stretches Fe–Cl"}, {"frequency_cm-1": 216, "symmetry": "E (⊥ c)", "relative_intensity": 64, "raman_active": true, "kinetic_energy": "Cl 96%", "motion": "stretches Fe–Cl"}, {"frequency_cm-1": 217, "symmetry": "E (⊥ c)", "relative_intensity": 2, "raman_active": true, "kinetic_energy": "Cl 95%", "motion": "stretches Fe–Cl"}, {"frequency_cm-1": 242, "symmetry": "E (⊥ c)", "relative_intensity": 33, "raman_active": true, "kinetic_energy": "Cl 66%, Fe 34%", "motion": "stretches Fe–Cl"}, {"frequency_cm-1": 245, "symmetry": "E (⊥ c)", "relative_intensity": 100, "raman_active": true, "kinetic_energy": "Cl 66%, Fe 34%", "motion": "stretches Fe–Cl"}, {"frequency_cm-1": 245, "symmetry": "E (⊥ c)", "relative_intensity": 0, "raman_active": true, "kinetic_energy": "Cl 66%, Fe 34%", "motion": "stretches Fe–Cl"}, {"frequency_cm-1": 251, "symmetry": "A2 (∥ c)", "relative_intensity": 0, "raman_active": false, "kinetic_energy": "Cl 85%, Fe 15%", "motion": "stretches Fe–Cl"}, {"frequency_cm-1": 252, "symmetry": "A1", "relative_intensity": null, "raman_active": true, "kinetic_energy": "Cl 85%", "motion": "stretches Fe–Cl"}, {"frequency_cm-1": 253, "symmetry": "A2 (∥ c)", "relative_intensity": 0, "raman_active": false, "kinetic_energy": "Cl 85%, Fe 15%", "motion": "stretches Fe–Cl"}, {"frequency_cm-1": 281, "symmetry": "A2 (∥ c)", "relative_intensity": 0, "raman_active": false, "kinetic_energy": "Cl 100%"}, {"frequency_cm-1": 281, "symmetry": "A1", "relative_intensity": null, "raman_active": true, "kinetic_energy": "Cl 100%"}, {"frequency_cm-1": 285, "symmetry": "A1", "relative_intensity": null, "raman_active": true, "kinetic_energy": "Cl 100%"}, {"frequency_cm-1": 289, "symmetry": "A2 (∥ c)", "relative_intensity": 0, "raman_active": false, "kinetic_energy": "Cl 100%", "motion": "stretches Fe–Cl"}, {"frequency_cm-1": 289, "symmetry": "A1", "relative_intensity": null, "raman_active": true, "kinetic_energy": "Cl 100%", "motion": "stretches Fe–Cl"}, {"frequency_cm-1": 290, "symmetry": "A1", "relative_intensity": null, "raman_active": true, "kinetic_energy": "Cl 100%", "motion": "stretches Fe–Cl"}, {"frequency_cm-1": 309, "symmetry": "E (⊥ c)", "relative_intensity": 0, "raman_active": true, "kinetic_energy": "Cl 65%, Fe 35%", "motion": "stretches Fe–Cl"}, {"frequency_cm-1": 309, "symmetry": "E (⊥ c)", "relative_intensity": 0, "raman_active": true, "kinetic_energy": "Cl 64%, Fe 36%", "motion": "stretches Fe–Cl"}, {"frequency_cm-1": 310, "symmetry": "E (⊥ c)", "relative_intensity": 0, "raman_active": true, "kinetic_energy": "Cl 65%, Fe 35%", "motion": "stretches Fe–Cl"}, {"frequency_cm-1": 323, "symmetry": "A2 (∥ c)", "relative_intensity": 28, "raman_active": false, "kinetic_energy": "Fe 59%, Cl 41%", "motion": "stretches Fe–Cl"}, {"frequency_cm-1": 346, "symmetry": "A1", "relative_intensity": null, "raman_active": true, "kinetic_energy": "Fe 59%, Cl 41%", "motion": "stretches Fe–Cl"}, {"frequency_cm-1": 346, "symmetry": "A2 (∥ c)", "relative_intensity": 0, "raman_active": false, "kinetic_energy": "Fe 59%, Cl 41%", "motion": "stretches Fe–Cl"}]}, "ground_state": {"method": "r²SCAN+U+rVV10", "program": "dft", "energy_above_hull_meV_per_atom": 0, "magnetic_order": "antiferromagnetic"}, "notes_on_the_results": {"notes": ["The Born charges, as means over directions and each element's atoms, are 3.18 for Fe and −1.06 for Cl. A line's dipole needn't follow from the mean Born charges, since their principal values run from 1.79 to 3.89 for Fe and from −1.98 to −0.34 for Cl.", "The lowest vibration at Γ, at 20 cm⁻¹, is too near zero to tell whether the crystal would distort."]}, "run_times": {"this_property": ["r²SCAN+U+rVV10 finite-difference Γ-point phonons with their ground state (48 atoms, 25 k-points, spin-polarised): 32 min on 16 vCPUs (Intel Xeon).", "r²SCAN+U+rVV10 single point with Berry-phase polarisation, 25 runs (48 atoms, 50 k-points, spin-polarised): 51 s to 4.2 min each on 16 vCPUs, summing to 73 min.", "HSE06 single point (48 atoms, 9 k-points, spin-polarised): 3.1 min on 16 vCPUs (Intel Xeon).", "HSE06 DFPT permittivity and Born charges with their ground state (48 atoms, 9 k-points, further k-points of its own for the field's response, spin-polarised): 34 min on 32 vCPUs (AMD EPYC).", "Together these used 47 vCPU-hours."]}}